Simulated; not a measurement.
{"material": "P-6m2 MoP(10-11) on P-31c Ti₃O(0001)", "family": "joints between two conductors", "design": {"substrate": "Ti3O", "film": "MoP", "fit": 1}, "method": "One abrupt interface between two stoichiometric slabs in vacuum, at 0 K, with the film strained to the substrate. Each crystal was relaxed beforehand in r²SCAN+rVV10 in VASP. The learned potential PET-MAD ranked its faces and endings, and with D3 chose the arrangement, and but for a ferromagnet set the film's thinning and inner displacements and each slab's far face, which DFT holds as they are. r²SCAN+rVV10 in our DFT code (PAW, 480 eV, dipole correction) relaxed up to 6 Å on each side of the interface, and the same atoms of each slab alone, for up to three pairs of endings. The values are those of the pair with the highest work of separation less what its two cuts cost in the potential.", "check_against_measurements": {"summary": "The works were compared with published values for 30 pairs. The 6 pairs of solid elements, whose values rest on estimated surface energies, were 0.27 J/m² off (root mean square), but the 24 of a metal on a carbide, nitride or boride, mostly measured as liquid drops and then raised by 28% (the median by which the solid metals' calculated surface energies exceed their liquids' measured surface tensions), were 1.3 J/m² too high on average, and their differences hardly beat predicting none (1.15 against 1.26 J/m²). The work functions of 41 faces, nearly all of elements, were 0.31 eV off, and 0.11 eV too low on average. Works between other compounds, and the distance, are unchecked. About a fifth of the library was added after this comparison: most of its magnets, ordered alloys and semimetals, every crystal of over 24 atoms, and those with Pr, Nd or a noble gas.", "properties": {"work of separation": {"bar": "missed, with an error in a change of 1.18 J/m², against a bar of 0.45 and 1.44 for predicting no change", "least_change_taken_as_resolved": "1.45 J/m²"}, "contact potential": {"bar": "missed, with an error in a change of 0.41 eV, against a bar of 0.30 and 0.82 for predicting no change", "least_change_taken_as_resolved": "0.45 eV"}}}, "warnings": ["Nothing tests whether the two crystals would react, or whether this interface could be grown. Other faces, endings or oxygen contents can give very different values."], "substrate": {"formula": "Ti3O", "space_group": "P-31c", "lattice_lengths_A": [5.127, 5.127, 9.462], "face": "(0001)", "cells_in_the_ending": 1, "outer_planes_before_relaxing": "Ti₃, Ti₃ at 2.2 Å", "bare_work_function_eV": 4.68}, "film": {"formula": "MoP", "space_group": "P-6m2", "lattice_lengths_A": [3.229, 3.229, 3.18], "face": "(10-11)", "cells_in_the_ending": 1, "outer_planes_before_relaxing": "Mo, P at 0.4 Å, Mo at 2.1 Å, P at 2.5 Å", "bare_work_function_eV": 4.71}, "fit": "5 cells of MoP(10-11) on 3 of Ti₃O(0001), with [1-543] along [1-100], in 68.3 Å² and 132 atoms; the film is strained by +4.9% and −4.7% in the plane and +0.1% along its normal", "values": {"work_of_separation_J_per_m2": 4.72, "shortest_distance_across_A": 2.45, "contact_potential_eV": 0.03}, "standard_errors": {}, "definitions": {"work_of_separation_J_per_m2": "The energy to part the interface into two relaxed slabs, with the film still strained.", "shortest_distance_across_A": "The shortest distance between an atom of the substrate and one of the film.", "contact_potential_eV": "The film's work function less the substrate's, on the bare faces that join."}, "search": ["the learned potential PET-MAD, with D3's dispersion, relaxed 48 placings of 3 pairs of endings, and has a work of separation of 4.97 J/m² for this one", "Ti₃O ends, before relaxing and in one cell of its face, in Ti₃, Ti₃ at 2.2 Å", "MoP ends, before relaxing and in one cell of its face, in Mo, P at 0.4 Å, Mo at 2.1 Å, P at 2.5 Å"], "other_endings": [], "bonding": "shortest distance across 2.45 Å (P–Ti, the film's atom first); contacts within 1.17 times their covalent radii and 0.7 Å of both atoms' shortest: P–Ti 14.6 per nm² at 2.45–2.79 Å, Mo–Ti 17.6 per nm² at 2.51–3.15 Å", "structure": {"cell_A": [[0.0, 8.88, 0.0], [-7.69, -4.44, 0.0], [0.0, 0.0, 40.32]], "symbols": "O O Ti Ti Ti Ti Ti Ti O O Ti Ti Ti Ti Ti Ti O O Ti Ti Ti Ti Ti Ti O O Ti Ti Ti Ti Ti Ti O O Ti Ti Ti Ti Ti Ti O O Ti Ti Ti Ti Ti Ti O O Ti Ti Ti Ti Ti Ti O O Ti Ti Ti Ti Ti Ti O O Ti Ti Ti Ti Ti Ti P Mo P Mo P Mo P Mo P Mo P Mo P Mo P Mo P Mo P Mo P Mo P Mo P Mo P Mo P Mo P Mo P Mo P Mo P Mo P Mo P Mo P Mo P Mo P Mo P Mo P Mo P Mo P Mo P Mo P Mo", "substrate_atoms": 72, "positions_from_the_learned_potential_A": [[-5.13, -0.0, 7.37], [-2.57, 1.48, 7.36], [-1.78, 2.96, 8.31], [-1.68, 0.07, 8.31], [-4.24, 1.42, 8.31], [-5.96, 1.48, 10.58], [-5.99, 4.42, 10.57], [-3.43, 2.98, 10.57], [-5.13, -0.0, 11.8], [-5.13, 2.96, 11.81], [-4.3, 1.48, 13.06], [-4.26, 4.41, 13.06], [-6.82, 2.98, 13.06], [-3.38, 2.97, 15.27], [-3.43, 0.04, 15.27], [-0.86, 1.46, 15.28], [-5.14, -0.01, 16.51], [-2.57, 1.53, 16.51], [-1.68, 2.97, 17.77], [-1.67, 0.14, 17.74], [-4.31, 1.48, 17.72], [-6.11, 1.49, 20.07], [-5.96, 4.36, 20.04], [-3.3, 2.8, 19.91], [-0.0, -0.0, 7.37], [-5.13, -2.96, 7.36], [-4.35, -1.48, 8.31], [-4.24, 4.51, 8.31], [-6.8, -3.02, 8.31], [-0.83, 1.48, 10.58], [-0.87, 4.42, 10.57], [-5.99, -1.46, 10.57], [-0.0, 8.88, 11.8], [-7.69, -1.48, 11.81], [-6.86, -2.96, 13.06], [-6.82, -0.03, 13.06], [-1.69, 2.98, 13.06], [-5.95, -1.48, 15.28], [-5.99, 4.46, 15.28], [-3.44, 5.88, 15.28], [-7.67, 4.44, 16.53], [-5.12, 5.91, 16.53], [-4.24, -1.49, 17.72], [-4.23, 4.46, 17.77], [-6.78, -3.03, 17.8], [-0.61, 1.68, 20.22], [-0.94, 4.56, 20.06], [-5.94, -1.43, 19.95], [-2.57, 4.44, 7.37], [-0.01, 5.92, 7.36], [-6.91, 2.96, 8.31], [-6.8, 0.07, 8.31], [-1.68, 5.86, 8.31], [-3.39, 5.92, 10.58], [-3.43, -0.02, 10.57], [-0.87, 7.42, 10.57], [-2.56, 4.44, 11.8], [-2.56, 7.4, 11.81], [-1.74, 5.92, 13.06], [-1.7, -0.03, 13.06], [-4.26, -1.46, 13.06], [-0.83, 7.41, 15.29], [-0.87, 4.48, 15.28], [-6.01, 1.45, 15.27], [-2.55, 4.44, 16.54], [-0.02, 5.92, 16.54], [-6.88, 2.94, 17.76], [-6.84, 0.01, 17.77], [-1.73, 5.92, 17.78], [-3.52, 5.9, 20.08], [-3.49, 0.01, 19.87], [-0.97, 7.64, 19.92], [-2.99, 3.81, 32.96], [-0.75, 5.1, 32.45], [-2.12, 6.09, 30.8], [-3.04, 3.78, 30.48], [-4.34, 4.81, 28.72], [-2.14, 6.08, 28.38], [-1.92, 4.43, 26.62], [-4.34, 4.82, 26.32], [-1.05, 6.71, 24.57], [-1.93, 4.39, 24.21], [-3.26, 5.45, 22.45], [-5.68, -3.02, 22.26], [-6.07, 0.26, 32.96], [-3.83, 1.55, 32.45], [-5.2, 2.53, 30.8], [-6.11, 0.23, 30.48], [-7.42, 1.26, 28.72], [-5.22, 2.53, 28.38], [-4.98, 0.89, 26.61], [-7.41, 1.26, 26.32], [-4.14, 3.16, 24.57], [-4.96, 0.87, 24.21], [-6.33, 1.87, 22.46], [-1.04, 6.6, 22.24], [-1.45, 1.15, 32.96], [-6.91, -2.0, 32.45], [-0.59, 3.42, 30.8], [-1.5, 1.12, 30.48], [-2.8, 2.15, 28.72], [-0.61, 3.41, 28.38], [-0.37, 1.77, 26.57], [-2.79, 2.15, 26.3], [-7.18, -0.41, 24.58], [-0.37, 1.77, 24.15], [-1.78, 2.88, 22.14], [-4.24, 3.21, 22.25], [-4.53, -2.4, 32.96], [-2.29, -1.11, 32.45], [-3.66, -0.13, 30.8], [-4.57, -2.43, 30.48], [-5.88, -1.41, 28.72], [-3.68, -0.14, 28.38], [-3.44, -1.78, 26.61], [-5.85, -1.39, 26.32], [-2.54, 0.52, 24.51], [-3.45, -1.75, 24.2], [-4.73, -0.72, 22.1], [-7.21, -0.43, 22.26], [-7.6, 2.92, 32.96], [-5.37, 4.21, 32.45], [-6.74, -3.68, 30.8], [-7.65, 2.9, 30.48], [-1.26, -0.52, 28.72], [-6.76, -3.69, 28.38], [-6.53, 3.55, 26.62], [-1.25, -0.51, 26.3], [-5.66, -3.03, 24.57], [-6.57, 3.56, 24.21], [-0.11, 0.02, 22.1], [-2.53, 0.53, 22.17]], "relaxed_positions_A": [[-5.13, -0.0, 7.37], [-2.57, 1.48, 7.36], [-1.78, 2.96, 8.31], [-1.68, 0.07, 8.31], [-4.24, 1.42, 8.31], [-5.96, 1.48, 10.58], [-5.99, 4.42, 10.57], [-3.43, 2.98, 10.57], [-5.13, -0.0, 11.8], [-5.13, 2.96, 11.81], [-4.3, 1.48, 13.06], [-4.26, 4.41, 13.06], [-6.82, 2.98, 13.06], [-3.39, 2.97, 15.28], [-3.43, 0.04, 15.28], [-0.87, 1.46, 15.28], [-5.15, 0.0, 16.51], [-2.57, 1.52, 16.51], [-1.7, 2.96, 17.78], [-1.69, 0.11, 17.78], [-4.31, 1.49, 17.73], [-6.09, 1.47, 20.04], [-5.98, 4.35, 20.1], [-3.33, 2.79, 19.93], [-0.0, -0.0, 7.37], [-5.13, -2.96, 7.36], [-4.35, -1.48, 8.31], [-4.24, 4.51, 8.31], [-6.8, -3.02, 8.31], [-0.83, 1.48, 10.58], [-0.87, 4.42, 10.57], [-5.99, -1.46, 10.57], [-0.0, 8.88, 11.8], [-7.69, -1.48, 11.81], [-6.86, -2.96, 13.06], [-6.82, -0.03, 13.06], [-1.69, 2.98, 13.06], [-5.96, -1.48, 15.28], [-5.99, 4.46, 15.29], [-3.44, 5.89, 15.28], [-7.69, 4.45, 16.53], [-5.12, 5.91, 16.53], [-4.27, -1.47, 17.72], [-4.24, 4.48, 17.82], [-6.79, -3.01, 17.81], [-0.65, 1.6, 20.15], [-0.94, 4.48, 20.09], [-5.95, -1.44, 19.97], [-2.57, 4.44, 7.37], [-0.01, 5.92, 7.36], [-6.91, 2.96, 8.31], [-6.8, 0.07, 8.31], [-1.68, 5.86, 8.31], [-3.39, 5.92, 10.58], [-3.43, -0.02, 10.57], [-0.87, 7.42, 10.57], [-2.56, 4.44, 11.8], [-2.56, 7.4, 11.81], [-1.74, 5.92, 13.06], [-1.7, -0.03, 13.06], [-4.26, -1.46, 13.06], [-0.84, 7.41, 15.29], [-0.88, 4.48, 15.28], [-6.02, 1.45, 15.27], [-2.56, 4.44, 16.54], [-0.02, 5.93, 16.54], [-6.88, 2.96, 17.79], [-6.84, 0.02, 17.8], [-1.71, 5.91, 17.81], [-3.49, 5.98, 20.07], [-3.49, 0.03, 19.89], [-0.94, 7.6, 19.96], [-3.03, 3.75, 33.03], [-0.8, 5.04, 32.53], [-2.17, 6.03, 30.88], [-3.08, 3.72, 30.56], [-4.38, 4.75, 28.8], [-2.19, 6.02, 28.46], [-1.94, 4.39, 26.67], [-4.36, 4.76, 26.38], [-1.03, 6.69, 24.62], [-1.91, 4.36, 24.25], [-3.2, 5.42, 22.44], [-5.65, -3.04, 22.28], [-6.11, 0.2, 33.03], [-3.87, 1.49, 32.53], [-5.24, 2.47, 30.88], [-6.16, 0.17, 30.56], [-7.46, 1.2, 28.8], [-5.26, 2.47, 28.46], [-5.0, 0.84, 26.66], [-7.44, 1.21, 26.38], [-4.12, 3.13, 24.62], [-4.94, 0.83, 24.24], [-6.27, 1.86, 22.45], [-1.01, 6.59, 22.28], [-1.5, 1.09, 33.03], [-6.95, -2.06, 32.53], [-0.63, 3.36, 30.88], [-1.54, 1.06, 30.56], [-2.84, 2.09, 28.8], [-0.65, 3.35, 28.46], [-0.38, 1.73, 26.64], [-2.81, 2.1, 26.37], [-7.16, -0.42, 24.61], [-0.34, 1.75, 24.2], [-1.72, 2.81, 22.18], [-4.18, 3.18, 22.27], [-4.57, -2.46, 33.03], [-2.33, -1.17, 32.53], [-3.71, -0.19, 30.88], [-4.62, -2.49, 30.56], [-5.92, -1.47, 28.8], [-3.72, -0.2, 28.46], [-3.46, -1.82, 26.66], [-5.88, -1.45, 26.38], [-2.51, 0.5, 24.56], [-3.43, -1.78, 24.23], [-4.68, -0.75, 22.12], [-7.17, -0.45, 22.28], [-7.65, 2.86, 33.03], [-5.41, 4.15, 32.53], [-6.78, -3.74, 30.88], [-7.69, 2.84, 30.56], [-1.31, -0.58, 28.8], [-6.8, -3.75, 28.46], [-6.55, 3.5, 26.67], [-1.28, -0.56, 26.37], [-5.63, -3.07, 24.61], [-6.56, 3.53, 24.25], [-0.1, 0.02, 22.15], [-2.5, 0.49, 22.2]], "largest_force_eV_per_A": 0.038}, "run_times": ["structure search with the learned potential PET-MAD and D3 (132 atoms): 206 s on 16 vCPUs (AMD EPYC).", "r²SCAN+rVV10 relaxation of a slab in our DFT code, 3 runs (60 to 132 atoms): 43 to 157 s each on 16 vCPUs (AMD EPYC, Intel Xeon).", "r²SCAN+rVV10 single point of a slab in our DFT code, 3 runs (60 to 132 atoms): 31 to 215 s each on 16 vCPUs (AMD EPYC)."]}